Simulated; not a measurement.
{"formula": "YGaO3", "space_group": "Pnma", "property": "vacancy", "of": {"defect": "Ga vacancy", "charge": 0}, "method": {"name": "r²SCAN supercell, relaxed in a fixed cell", "program": "dft", "known_error": "In 25 pure metals the vacancy's energy was 0.3 eV from the measured one on average and up to 1.1 eV off, and five vacancies other than O's in compounds with a gap were 0.2 to 1.1 eV too low; no alloy or metallic compound was checked, and of magnetic compounds only two oxides, whose O vacancies were 0.3 and 0.9 eV too high."}, "notes": ["It is in a supercell of 80 atoms that repeats every 10.5 Å.", "In the compound the chemical potential of Ga is at most its element's, and wherever it is lower, the vacancy costs less by as much.", "Only the neutral defect was calculated, though in a crystal with a gap a charged one may cost less.", "The remaining notes are on the crystal's structure and ground state.", "The gap in r²SCAN is typically 20 to 30% too narrow, by our tests."], "caution": "Some of these results are doubtful; see the notes after them.", "values": {"formation_energy_with_its_atom_put_in_its_element_eV": 9.33, "the_same_with_no_atom_moved_eV": 10.68, "element_as": "α-Ga (space group Cmce)", "change_of_net_moment_muB": 1.0}, "structure": {"cell": {"a": 5.536, "b": 7.545, "c": 5.256}, "sites": [["Y", "4c", 0.0671, 0.25, 0.4821], ["Ga", "4a", 0, 0, 0], ["O", "4c", 0.4651, 0.25, 0.6057], ["O", "8d", 0.197, 0.5543, 0.6952]], "relaxed_in": "r²SCAN", "starting_structure": "a calculated one from the Materials Cloud three-dimensional crystals database, as copied in the data set Massive Atomic Diversity"}, "ground_state": {"method": "r²SCAN", "program": "dft", "energy_above_hull_meV_per_atom": 31, "magnetic_order": "none"}, "notes_on_the_results": {"notes": ["Relaxing moves the nearest atoms: 6 O by between 0.58 Å inwards and 0.23 Å outwards. That counts only the distance from the site, and the whole move is up to 1.24 Å. The distances that shorten by 0.4 Å or more, to under 3.6 Å, are 1 O–O from 2.77 to 1.41 Å, 1 O–Y from 4.26 to 3.11 Å, 1 Ga–O from 3.81 to 2.91 Å, 1 O–O from 2.83 to 2.37 Å, 1 O–O from 3.55 to 2.78 Å and 1 O–O from 3.95 to 3.24 Å.", "The crystal's gap in r²SCAN is 4.81 eV, and the vacancy leaves 2.0 electrons in it, about 0.4 eV above the valence band, and 1.0 empty states in it, about 1.0 eV above the valence band, and 2.0 empty states in it, about 4.5 eV above the valence band. Further filled levels lie up to about 0.2 eV above the valence band.", "Many real oxides, nitrides and halides trap a hole on one or two anions beside a cation's vacancy, and a functional without exact exchange tends to spread it. So such a vacancy's empty levels may lie much deeper in the gap, and nothing here shows that it is a shallow acceptor.", "A learned potential (PET-OMat) gave DFT its first guess. It also pushed the atoms around this vacancy to look for other minima, and the lowest that it reached in that way led DFT to the form that counts. Such a search can miss a still lower one. Four further starting structures for DFT had a new bond between two of the vacancy's anions. Those gave no clearly lower form. Also relaxed: the same site from a starting structure with bonded anions, 0.18 eV higher (its largest move is O's 1.45 Å, its shortest new contact is O–O at 1.39 Å and its highest filled level lies about 0.3 eV above the valence band); the same site from a starting structure with bonded anions, 0.26 eV higher (its largest move is O's 1.49 Å, its shortest new contact is O–O at 1.38 Å and its highest filled level lies about 0.5 eV above the valence band); the same site from its first guess, 0.44 eV higher (its largest move is O's 0.15 Å and its highest filled level lies about 0.3 eV above the valence band)."]}, "run_times": {"this_property": ["The learned potential PET-OMat, relaxations of a supercell with a vacancy (79 atoms, 1 defect position): 72 s on 16 vCPUs (AMD EPYC).", "r²SCAN relaxation in a fixed cell, 13 runs (8 k-points): from 20 s (79 atoms, 5 steps) to 2.8 min (79 atoms, spin-polarised, 14 steps) on 16 vCPUs (AMD EPYC), summing to 18 min.", "r²SCAN single point, 16 runs (79 atoms, spin-polarised): from 26 s (8 k-points) to 1.9 min (3×3×3 k-mesh) on 16 vCPUs (AMD EPYC), summing to 13 min.", "r²SCAN single point, 2 runs (20 atoms): 7 s (32 k-points) and 13 s (108 k-points) on 4 vCPUs (AMD EPYC).", "Together these used 8.6 vCPU-hours.", "Its runs, timed or not, include those on the perfect crystal, but not any shared ones behind its element's energy."]}}